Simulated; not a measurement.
{"material": "amorphous SiO₂/largely crystalline HfO₂ with an oxide layer of 50% Ba and 50% Ca", "family": "dipole layers between amorphous silica and largely crystalline hafnia", "design": {"dopant": "Ca", "codopant": "Ba", "share": 50}, "added_cations_1e14_per_cm2": {"Ba": 3.63, "Ca": 3.63}, "method": "Learned potentials made this structure. NEP89 quenched the two films, and PET-MAD relaxed them, and then, with every mass set to 25 u, melted the middle of the stack at 5000 K, held it at 3200 K for 4.5 ps, cooled it to 1400 K in 9 ps and then to 100 K, and relaxed it. r²SCAN at 500 eV (PAW, Γ point, dipole correction) then relaxed it for up to 12 steps, towards 0.12 eV/Å. Atoms tagged 0 stayed where the potentials put them, and those tagged 2 moved as one body. The undoped stacks' and crystalline oxides' values were calculated beforehand in the DFT code, with the same PAW files. A threshold shift is the vacuum step of a blank, which is the same stack with a layer of HfO₂, less this stack's.", "check_against_measurements": "This method missed its check: for six elements, differences between mean shifts were 0.32 V off, where 0.25 was allowed and predicting no change gives 0.44. That supports a large change's direction, and not its size. The other quantities are unchecked. No measured shift was compared for Ba. No measured shift was compared for Ca.", "limits": "There is no silicon channel, gate metal or fixed charge, and the layer was put at the interface by hand. The potentials have no explicit long-range electrostatics. PET-MAD's energies favour large dipoles more than r²SCAN's do, so it probably exaggerates differences between layers. The slab's free faces can set its gap. The melt's height is fixed by an assumed volume for each oxide, which the added thickness mostly repeats.", "note": "This is one small glass. Its step scatters from glass to glass by 0.6 to 1.2 V, depending on the layer, so only the mean of many is a prediction. A state's shares are as the DFT code divides it among the atoms, and another division would give other shares.", "zero_of_the_shifts": "The blank only adds HfO₂ to HfO₂, which should shift nothing, yet its vacuum step lies 0.26 ± 0.05 V from that of the stack with no layer, for an unknown cause. So the zero of these shifts is unsure by about that much, and those from the blank were mostly more negative than the measured ones.", "threshold_shift_of_all_cells_V": {"mean": -1.093, "standard_error": 0.077, "cells": 128, "mean_from_the_stack_with_no_layer": -0.828}, "r2SCAN": {"vacuum_step_hafnia_less_silica_eV": -0.086, "slab_gap_eV": 3.973, "highest_filled_state_shares": {"O": 0.91, "Si": 0.0, "Hf": 0.01, "Ba": 0.03, "Ca": 0.05}, "lowest_empty_state_shares": {"O": 0.67, "Si": 0.18, "Hf": 0.03, "Ba": 0.09, "Ca": 0.04}, "threshold_shift_V": -1.253, "largest_force_left_eV_per_angstrom": 0.095, "dopants": {"Ba": {"effective_coordination_number": 5.17, "oxygen_bond_angstrom": 2.687, "share_of_its_oxygens_on_Si": 0.68, "share_of_its_oxygens_on_Hf": 0.53}, "Ca": {"effective_coordination_number": 5.0, "oxygen_bond_angstrom": 2.373, "share_of_its_oxygens_on_Si": 0.45, "share_of_its_oxygens_on_Hf": 0.75}}, "Si_O_Si_bridges": 42, "oxygens_on_one_Si": 12, "O_O_bonds": 0}, "structure_from_the_learned_potentials": {"cell_angstrom": [10.5, 10.5, 30.0], "elements": "O Si O O O O Si O O O Si O O O Si O O Si O Si O Si O O O Si O Si Si O Si Si O O O O Si O O O O O Si O O O O O Si Si Si Si O O O O O O O O Si O O Si Si Si O O Si O Si O Hf O O O Hf Hf Hf O O O Hf Hf O O O Hf Hf O O Hf O O O O Hf O O Hf Hf Hf O O O O O O Hf O Hf O O O O O Hf O Hf Hf O Hf O Hf O O O O O O Hf O Hf O O O O O Hf Hf O O O O O Ba O O Ca Ba O O O O Ba Ba Ca Ca O Ca", "tags": "1010111101100101101110101000101111011100001000010010101001000001011011002222222111221221121211111221122211222111212121212121212122112212121112111111111111111111", "positions_angstrom": [[8.092, 9.969, 15.022], [9.276, 6.598, 9.155], [4.377, 7.788, 11.0], [2.996, 5.014, 5.438], [8.777, 10.393, 10.568], [6.203, 9.574, 10.079], [9.496, 10.492, 14.43], [1.04, 9.215, 17.337], [1.563, 6.036, 7.169], [8.638, 6.194, 10.641], [10.064, 0.241, 11.494], [9.256, 2.443, 7.722], [2.486, 1.594, 9.162], [7.402, 2.36, 15.007], [8.118, 1.306, 7.611], [8.719, 7.835, 12.677], [1.565, 4.685, 15.472], [5.619, 5.34, 8.709], [4.387, 10.385, 11.761], [4.632, 9.352, 10.501], [9.543, 0.745, 12.943], [3.418, 9.474, 7.692], [5.054, 1.87, 16.37], [8.483, 7.932, 8.636], [4.569, 2.644, 11.627], [4.455, 5.193, 6.141], [5.246, 6.572, 5.778], [1.819, 4.564, 6.505], [5.188, 1.263, 12.208], [4.248, 5.209, 7.799], [5.785, 2.316, 14.992], [1.423, 2.509, 9.983], [3.964, 5.318, 12.242], [0.312, 9.307, 11.69], [0.328, 7.123, 9.101], [6.368, 6.752, 12.236], [10.37, 8.172, 12.841], [5.203, 1.273, 13.829], [0.644, 3.569, 9.01], [4.739, 2.2, 7.855], [10.146, 8.079, 6.727], [4.772, 8.794, 7.116], [8.029, 6.439, 12.18], [6.522, 4.073, 8.19], [7.016, 1.912, 6.577], [3.622, 9.763, 9.295], [6.17, 6.789, 8.237], [6.679, 1.138, 11.593], [5.922, 2.996, 7.099], [5.887, 7.631, 6.863], [7.248, 0.322, 10.314], [8.675, 8.676, 7.211], [10.275, 0.958, 15.443], [8.685, 10.321, 7.26], [0.443, 1.482, 10.822], [0.257, 4.085, 6.402], [2.465, 3.141, 7.026], [2.194, 3.553, 10.986], [2.119, 8.528, 7.545], [7.323, 1.287, 9.026], [10.026, 3.853, 7.856], [3.101, 0.407, 6.959], [5.366, 3.873, 5.839], [4.997, 6.336, 11.448], [0.922, 7.451, 7.608], [0.343, 4.455, 16.464], [5.517, 3.918, 14.678], [9.201, 5.213, 8.256], [3.411, 3.684, 12.094], [5.425, 5.334, 10.269], [3.167, 1.871, 7.707], [7.318, 8.254, 6.373], [9.785, 2.524, 23.032], [8.43, 9.528, 24.493], [3.18, 6.024, 24.503], [8.43, 6.024, 24.494], [9.798, 6.023, 23.026], [7.128, 4.271, 24.132], [9.798, 9.525, 23.024], [1.804, 7.15, 19.306], [4.374, 0.791, 18.798], [7.032, 8.212, 18.514], [1.883, 7.774, 24.133], [7.135, 7.774, 24.124], [4.401, 2.457, 20.937], [8.372, 0.788, 22.543], [5.98, 2.526, 24.561], [0.447, 2.664, 19.4], [8.132, 7.865, 20.293], [3.122, 4.266, 22.552], [0.545, 3.068, 17.328], [1.875, 0.776, 24.14], [1.556, 4.513, 19.474], [4.426, 9.591, 20.878], [9.552, 6.069, 20.948], [4.061, 6.011, 20.879], [5.689, 9.65, 19.136], [0.728, 2.524, 24.562], [5.651, 4.272, 22.748], [5.705, 2.496, 18.306], [3.329, 4.122, 20.403], [4.546, 6.024, 23.03], [0.402, 4.272, 22.75], [5.99, 6.029, 24.552], [9.621, 0.905, 18.852], [7.123, 6.014, 20.033], [3.134, 7.776, 22.548], [5.65, 0.778, 22.748], [4.533, 2.526, 23.039], [1.917, 2.507, 20.774], [3.066, 0.838, 20.394], [2.783, 3.37, 13.498], [5.991, 9.523, 24.554], [7.025, 9.628, 20.648], [5.66, 7.776, 22.736], [9.694, 7.862, 18.996], [7.128, 0.777, 24.131], [4.464, 4.039, 18.717], [4.545, 9.526, 23.032], [0.441, 9.72, 19.142], [3.171, 2.527, 24.521], [3.259, 7.871, 20.407], [8.372, 4.265, 22.544], [8.103, 4.34, 20.47], [0.738, 6.028, 24.557], [1.932, 9.534, 20.471], [3.179, 9.527, 24.504], [7.045, 2.706, 20.016], [0.402, 0.778, 22.749], [3.12, 0.788, 22.553], [7.442, 4.552, 15.309], [7.08, 6.375, 15.924], [1.877, 4.271, 24.139], [8.422, 2.526, 24.512], [0.215, 5.91, 17.237], [0.412, 7.775, 22.74], [9.525, 2.485, 20.927], [8.385, 7.776, 22.539], [8.185, 0.852, 20.315], [0.187, 5.992, 19.265], [9.533, 9.632, 20.83], [0.738, 9.522, 24.555], [9.468, 4.251, 19.043], [6.964, 0.697, 18.511], [1.62, 0.988, 18.861], [9.104, 7.987, 16.476], [4.125, 7.069, 15.743], [4.324, 8.099, 18.694], [8.752, 1.886, 16.79], [5.872, 8.446, 14.648], [0.663, 6.819, 12.917], [10.408, 9.084, 14.224], [8.199, 5.232, 13.24], [6.924, 3.774, 17.249], [2.171, 1.133, 16.34], [0.252, 4.31, 13.167], [2.437, 7.461, 17.096], [5.845, 6.209, 18.012], [9.436, 4.212, 15.646], [3.602, 5.147, 14.751]]}, "structure_after_r2SCAN": {"cell_angstrom": [10.5, 10.5, 30.0], "elements": "O Si O O O O Si O O O Si O O O Si O O Si O Si O Si O O O Si O Si Si O Si Si O O O O Si O O O O O Si O O O O O Si Si Si Si O O O O O O O O Si O O Si Si Si O O Si O Si O Hf O O O Hf Hf Hf O O O Hf Hf O O O Hf Hf O O Hf O O O O Hf O O Hf Hf Hf O O O O O O Hf O Hf O O O O O Hf O Hf Hf O Hf O Hf O O O O O O Hf O Hf O O O O O Hf Hf O O O O O Ba O O Ca Ba O O O O Ba Ba Ca Ca O Ca", "tags": "1010111101100101101110101000101111011100001000010010101001000001011011002222222111221221121211111221122211222111212121212121212122112212121112111111111111111111", "positions_angstrom": [[8.217, 10.299, 15.022], [9.276, 6.598, 9.155], [4.385, 7.876, 11.024], [2.996, 5.014, 5.438], [8.806, 10.41, 10.509], [6.21, 9.614, 10.098], [9.596, 10.785, 14.354], [1.349, 9.806, 17.182], [1.563, 6.036, 7.169], [8.666, 6.243, 10.634], [10.081, 0.326, 11.426], [9.256, 2.443, 7.722], [2.486, 1.594, 9.162], [7.591, 2.727, 14.908], [8.118, 1.306, 7.611], [8.728, 8.033, 12.599], [1.692, 5.006, 15.23], [5.619, 5.34, 8.709], [4.444, 10.514, 11.773], [4.637, 9.434, 10.529], [9.53, 0.908, 12.822], [3.418, 9.474, 7.692], [5.264, 2.329, 16.322], [8.483, 7.932, 8.636], [4.641, 2.753, 11.565], [4.455, 5.193, 6.141], [5.246, 6.572, 5.778], [1.819, 4.564, 6.505], [5.27, 1.402, 12.203], [4.248, 5.209, 7.799], [5.977, 2.671, 14.912], [1.462, 2.552, 9.985], [3.976, 5.412, 12.202], [0.369, 9.427, 11.627], [0.328, 7.123, 9.101], [6.417, 6.855, 12.174], [10.391, 8.349, 12.805], [5.366, 1.535, 13.815], [0.644, 3.569, 9.01], [4.739, 2.2, 7.855], [10.146, 8.079, 6.727], [4.772, 8.794, 7.116], [8.082, 6.6, 12.148], [6.522, 4.073, 8.19], [7.016, 1.912, 6.577], [3.622, 9.763, 9.295], [6.17, 6.789, 8.237], [6.749, 1.201, 11.582], [5.922, 2.996, 7.099], [5.887, 7.631, 6.863], [7.275, 0.343, 10.321], [8.675, 8.676, 7.211], [10.422, 1.33, 15.244], [8.685, 10.321, 7.26], [0.454, 1.549, 10.765], [0.257, 4.085, 6.402], [2.465, 3.141, 7.026], [2.246, 3.59, 10.981], [2.119, 8.528, 7.545], [7.323, 1.287, 9.026], [10.026, 3.853, 7.856], [3.101, 0.407, 6.959], [5.366, 3.873, 5.839], [5.029, 6.426, 11.435], [0.922, 7.451, 7.608], [0.555, 4.937, 16.331], [5.689, 4.258, 14.537], [9.201, 5.213, 8.256], [3.472, 3.761, 12.092], [5.436, 5.395, 10.263], [3.167, 1.871, 7.707], [7.318, 8.254, 6.373], [10.14, 3.148, 22.883], [8.785, 10.152, 24.344], [3.535, 6.648, 24.353], [8.785, 6.647, 24.345], [10.153, 6.646, 22.876], [7.484, 4.895, 23.982], [10.153, 10.149, 22.874], [2.121, 7.752, 19.183], [4.697, 1.345, 18.696], [7.345, 8.757, 18.399], [2.238, 8.397, 23.983], [7.49, 8.398, 23.974], [4.748, 3.077, 20.757], [8.727, 1.412, 22.393], [6.335, 3.15, 24.411], [0.777, 3.249, 19.265], [8.478, 8.446, 20.17], [3.477, 4.89, 22.402], [0.789, 3.564, 17.194], [2.23, 1.4, 23.99], [1.886, 5.099, 19.317], [4.776, 10.175, 20.731], [9.899, 6.671, 20.798], [4.405, 6.626, 20.716], [6.034, 10.224, 19.006], [1.083, 3.148, 24.413], [6.006, 4.895, 22.598], [5.964, 3.032, 18.266], [3.65, 4.736, 20.262], [4.901, 6.648, 22.881], [0.757, 4.895, 22.6], [6.345, 6.653, 24.403], [9.941, 1.479, 18.72], [7.46, 6.594, 19.919], [3.489, 8.4, 22.399], [6.005, 1.402, 22.598], [4.889, 3.149, 22.89], [2.257, 3.112, 20.636], [3.385, 1.432, 20.258], [2.91, 3.435, 13.516], [6.346, 10.146, 24.404], [7.375, 10.211, 20.519], [6.016, 8.399, 22.587], [10.021, 8.434, 18.848], [7.484, 1.401, 23.982], [4.772, 4.662, 18.567], [4.9, 10.15, 22.882], [0.774, 10.305, 18.996], [3.526, 3.151, 24.371], [3.59, 8.478, 20.261], [8.728, 4.889, 22.394], [8.446, 4.923, 20.334], [1.094, 6.651, 24.407], [2.273, 10.132, 20.324], [3.534, 10.151, 24.355], [7.379, 3.284, 19.904], [0.757, 1.402, 22.599], [3.476, 1.412, 22.404], [7.594, 4.943, 15.244], [7.226, 6.781, 15.814], [2.232, 4.895, 23.989], [8.777, 3.15, 24.362], [0.593, 6.41, 17.074], [0.768, 8.398, 22.59], [9.864, 3.095, 20.78], [8.74, 8.4, 22.389], [8.523, 1.439, 20.19], [0.522, 6.57, 19.11], [9.886, 10.228, 20.68], [1.093, 10.145, 24.406], [9.79, 4.856, 18.889], [7.291, 1.273, 18.382], [1.943, 1.578, 18.728], [9.288, 8.327, 16.403], [4.272, 7.451, 15.531], [4.624, 8.705, 18.512], [8.969, 2.307, 16.699], [6.07, 8.754, 14.466], [0.652, 6.985, 12.88], [10.447, 9.329, 14.139], [8.303, 5.428, 13.21], [7.19, 4.207, 17.15], [2.365, 1.672, 16.121], [0.306, 4.453, 13.13], [2.758, 8.072, 16.984], [6.093, 6.735, 17.976], [9.6, 4.711, 15.604], [3.753, 5.458, 14.677]]}, "run_times": ["melt and quench of 2 cells with the learned potential PET-MAD, 64 runs (160 atoms): 1,966 to 6,242 s each on 4 vCPUs (AMD EPYC, Intel Xeon).", "r²SCAN relaxation, 128 runs (160 atoms): 118 to 1,112 s each on 16 vCPUs (AMD EPYC, Intel Xeon).", "HSE06 single point, 4 runs (160 atoms): 519 to 1,405 s each on 16 vCPUs (AMD EPYC, Intel Xeon)."]}